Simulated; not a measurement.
{"step": "NH2* + NH* → NH3* + N*", "face": "Ru(10-11)", "about": "Part of a network of reactions for the thermal atomic layer deposition of Ru on itself. The slab was cut from the crystal at rev-vdW-DF2's lattice (a = 2.711, c = 4.276 Å), and is 6.5 Å thick, with its lowest 50% of atoms held. In rev-vdW-DF2 its surface energy is 10% above that of the lowest face that was tried, (0001). In rev-vdW-DF2's tests of this slab with Cl, CO and an adatom, a finer k-mesh than the energies' moved an energy of adsorption by up to 0.02 eV (1.0%), a wider cell (where the site was the same) by 0.008 eV (0.4%), and more held layers by 0.09 eV (4.8%), where the percentages are of those energies' mean size.", "method": "Plane-wave PAW DFT in our DFT code. rev-vdW-DF2 made the structures and vibrations, from starts that learned potentials proposed, and r²SCAN+rVV10, optB88-vdW and RPBE are single points on those structures. optB88-vdW is close kin to rev-vdW-DF2, so their agreement shows little, and RPBE has no dispersion, so it binds large fragments too weakly. A star marks what is adsorbed. Each fragment is alone in its cell on a clean face, where a film that grows is crowded and rough. Energies are electronic, with no zero-point energy unless they say so. The slab is Ru56, with its lowest 28 atoms held, in a cell of 0.93 nm² by 22.5 Å, with a dipole correction. Its k-mesh is 2×2 shifted for structures and 3×3 for energies, which are extrapolated from a Gaussian smearing of 0.2 eV. Each energy had a search for lower electronic states. rev-vdW-DF2's also tested for a magnet, and the other methods have spin only where it found one. Wavenumbers are with the slab held still, so by the reduced mass the stretch of a bond to one of its atoms is too low, by up to about half where that atom is much the lighter. Reactants and products are each at their lowest found, and apart, from runs that aren't among those timed here. Atoms count as bonded within 1.22 times the sum of their covalent radii plus 0.1 Å, and hollows of different stacking aren't told apart.", "search": "The learned potential PET-MAD began 18 scans and 40 guesses with the bonds half made, and refined the lowest, which it also tried at 24 other places. Another learned potential climbed from 32 copies of the lowest tops. DFT tried 4 of the lowest paths, and a lower one may exist. Moves between sites and conformers are taken to be faster than the step. One calculator jumped between all these structures, which is the likely cause of any warning on its trajectory's energy.", "known_errors": ["Against 15 barriers of small molecules on Ru, Rh, Ir and NiAl, derived from measurements (three are those of functionals that match molecular beams, one of them RPBE), the mean absolute error was 0.41 eV (46% of the mean size) in rev-vdW-DF2, 0.50 (55%) in r²SCAN+rVV10, 0.35 (39%) in optB88-vdW and 0.16 (18%) in RPBE. On average rev-vdW-DF2 put the 7 from the gas 0.56 eV (77%) too low, the 5 splittings on the surface 0.29 eV (31%) too low and the 3 recombinations 0.28 eV (22%) too high. In rev-vdW-DF2, 29 differences between them of over 0.2 eV (0.87 on average) were 58% off, and 86% had the right sign. So rev-vdW-DF2 missed our pass mark (0.2 eV and 25%, with differences under 50% off and 85% right in sign). RPBE met it. Trends between faces are barely tested. No measured case had a halogen, a precursor or a large ligand, or was on Mo or a silicide.", "A random 162 steps were searched again on PET-MAD alone, about three times as hard and from another seed. In rev-vdW-DF2 its top was over 0.1 eV lower (about 14% of a typical barrier) in 24, and that much higher in 11. Only 10 of the lower ones were converged saddles that lead to the products, and those were at most 0.5 eV lower.", "As a test of the program alone, VASP made r²SCAN+rVV10 single points on the same structures for 1099 steps of smaller fragments without spin. Its barriers differed from our DFT code's by a mean 0.004 eV (0.6% of their mean size), and by at most 0.03."], "outcome": "The top is a saddle that was converged on DFT's forces, with a negative curvature along its mode. DFT relaxations from its two sides gave the structures before and after it. Those could stop at 0.05 eV/Å, so either may be a shelf and no true minimum.", "top_above_the_reactants_eV": {"rev-vdW-DF2": 1.57, "r²SCAN+rVV10": 1.67, "optB88-vdW": 1.58, "RPBE": 1.49, "range": "0.18 eV, 11% of their mean size (0.10 eV without RPBE)"}, "reaction_energy_eV": {"rev-vdW-DF2": 0.43, "r²SCAN+rVV10": 0.47, "optB88-vdW": 0.44, "RPBE": 0.26, "range": "0.21 eV, 52% of their mean size (0.04 eV without RPBE)", "signs": "agree"}, "rates": {"about": "By transition-state theory, at kT/h over the highest in free energy of the top and the two sides, with no tunnelling, diffusion or count of equivalent paths. Where two fragments meet, a constant is per site, and is to be multiplied by both coverages. The adsorbate's atoms vibrate harmonically on a rigid slab, with imaginary modes and those under 50 cm⁻¹ raised to that, which understates the entropy of what is loosely bound.", "°C": [200, 300, 400], "forward": {"rev-vdW-DF2_zero_point_change_to_the_top_eV": -0.16, "rev-vdW-DF2_prefactor_over_the_top_at_300_°C_per_s": "1.8e+13", "log10_rate_constant_per_s": {"rev-vdW-DF2": [-1.8, 0.9, 2.8], "r²SCAN+rVV10": [-2.8, 0.0, 2.1], "optB88-vdW": [-1.9, 0.8, 2.7], "RPBE": [-1.0, 1.6, 3.4], "range": [1.8, 1.6, 1.3], "range_without_RPBE": [1.0, 0.9, 0.7]}}, "backward": {"rev-vdW-DF2_zero_point_change_to_the_top_eV": -0.16, "rev-vdW-DF2_prefactor_over_the_top_at_300_°C_per_s": "5.5e+11", "log10_rate_constant_per_s": {"rev-vdW-DF2": [1.3, 3.2, 4.5], "r²SCAN+rVV10": [0.7, 2.6, 4.0], "optB88-vdW": [1.3, 3.1, 4.4], "RPBE": [0.3, 2.3, 3.7], "range": [1.0, 0.9, 0.8], "range_without_RPBE": [0.6, 0.6, 0.5]}}}, "in_rev-vdW-DF2": {"apart": {"NH2*": "N to 2 Ru", "NH*": "N to 4 Ru", "NH3*": "N to 1 Ru", "N*": "N to 4 Ru"}, "along_the_path": {"before": {"eV_against_the_top_on_the_structures_mesh": -0.74, "parting_N4–H5_Å": 1.03, "forming_N1–H5_Å": 3.19, "bonded": "N to 1 Ru; N to 4 Ru"}, "top": {"eV_against_the_top_on_the_structures_mesh": 0.0, "parting_N4–H5_Å": 1.24, "forming_N1–H5_Å": 1.47, "bonded": "N to 1 Ru; N to 4 Ru"}, "after": {"eV_against_the_top_on_the_structures_mesh": -1.16, "parting_N4–H5_Å": 3.09, "forming_N1–H5_Å": 1.03, "bonded": "N to 1 Ru; N to 4 Ru"}}, "at_the_top": {"bonds_to_the_slab_Å": {"N1–Ru(s)": [2.12], "N4–Ru(s)": [2.12, 2.12, 2.14, 2.16]}, "own_bonds_Å": {"N1–H2": 1.03, "N1–H3": 1.03, "N4–H5": 1.24}, "bader_charge_e": -0.98, "bader_charges_e": {"N1": -1.07, "H2": 0.35, "H3": 0.35, "N4": -1.07, "H5": 0.46}, "work_function_eV": {"clean": 5.2, "with_it": 4.7}, "d_band_centre_of_the_bonded_atoms_when_clean_eV": -1.38, "largest_move_of_a_slab_atom_Å": 0.14, "wavenumbers_cm-1": "1464i 131 193 314 406 411 413 540 704 728 1260 1411 1475 3320 3417", "structure_Å": "N1 0.00 0.00 1.99; H2 0.24 -0.83 2.55; H3 0.24 0.83 2.55; N4 -2.36 -0.01 0.86; H5 -1.44 0.00 1.69; Ru(s) 1.03 0.00 0.14; Ru(s) -1.23 1.37 -0.28; Ru(s) -1.22 -1.37 -0.28; Ru(s) -3.83 1.35 0.06; Ru(s) -3.83 -1.36 0.07"}}, "run_times": ["a search for a fragment's poses with the learned potential PET-MAD (59 atoms): 54 s on 16 vCPUs (AMD EPYC).", "a search for a step's saddles with the learned potential PET-MAD (61 atoms): 484 s on 16 vCPUs (AMD EPYC 9755).", "rev-vdW-DF2 search for a saddle and its ends in our DFT code, with the learned potential PET-MAD choosing the steps, 2 runs (61 atoms): 721 to 1,070 s each on 16 vCPUs (AMD EPYC 9755).", "rev-vdW-DF2 relaxation of a slab in our DFT code (56 atoms): 27 s on 16 vCPUs (AMD EPYC).", "rev-vdW-DF2 single point on a slab in our DFT code, with a search for lower electronic states, 3 runs (56 to 61 atoms): 19 to 459 s each on 16 vCPUs (AMD EPYC, AMD EPYC 9755).", "r²SCAN+rVV10 single point on a slab in our DFT code, with a search for lower electronic states, 2 runs (56 to 61 atoms): 134 to 281 s each on 16 vCPUs (AMD EPYC, AMD EPYC 9755).", "optB88-vdW single point on a slab in our DFT code, with a search for lower electronic states, 2 runs (56 to 61 atoms): 45 to 95 s each on 16 vCPUs (AMD EPYC, Intel Xeon Platinum 8375C).", "RPBE single point on a slab in our DFT code, with a search for lower electronic states, 2 runs (56 to 61 atoms): 57 to 65 s each on 16 vCPUs (AMD EPYC 9755, Intel Xeon).", "searches for saddles and their ends with a learned potential, and not DFT (61 atoms): 18 s on one shared H100.", "rev-vdW-DF2 force constants of an adsorbate by finite differences in our DFT code (61 atoms): 674 s on 16 vCPUs (AMD EPYC 9755)."]}